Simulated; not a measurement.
{"material": "Zr2Al", "space_group": "P6_3/mmc (194)", "method": "Plane-wave PAW DFT in our DFT code, on a perfect, fully ordered crystal, which may really be disordered, or stable only at another pressure or temperature. The main method, r²SCAN, relaxed it at 0 K within its space group, and searched its primitive cell for a lower electronic or magnetic state. Its Fermi surface is in r²SCAN, PBEsol, LAK (the meta-GGA of Lebeda, Aschebrock and Kümmel), HSE06 and r²SCAN with spin–orbit coupling, all from that structure and any moments, with no further search. Spin–orbit coupling is left out unless it's named. The interpolated bands were cut into sheets at a row of energies, for a thermal mean at 295 K, and Chambers's formula was summed over the electrons' semiclassical orbits on them, without magnetic breakdown. Except in any section on phonons, the scattering isn't calculated. Every state is assumed to have either the same mean free path λ or the same relaxation time, whose size then cancels from the weak-field Hall coefficient.", "definitions": "The Hall tensor R is that of E = (R B) × J, and is negative for electrons. Its mean is a third of its trace. The Hall density is 1/|eR|, from that mean, and counts the carriers only for a single round pocket. ρλ is the resistivity times an equal path, and its mean is that of the mean conductivity. The Hall mobility is the size of the mean R over the mean resistivity, so in an anisotropic metal it mixes directions. It's left out where the anisotropy is extreme, or puts it above the mobility for every choice of axes. The ballistic conductance is per area of the named plane. x lies along a, y in the plane of a and b, and z at right angles to both.", "tests": "Our tests, as shares of a Hall tensor's largest component (or of 0.5e-10 m³/C, if that is more), for assumed scattering: in the main method, finer meshes and sheets moved about 4,000 metals' tensors at 0 K by a median 0.3%, about one in 100 by over 10%, and the worst by 56%. Our own sum over the triangles stands in for the orbits where the usual sheets failed, where ρλ differs over tenfold between directions, or where the tensors at 0 and 295 K lie very far apart. In PBEsol, VASP with BoltzTraP2 repeated 131 cells of up to 8 atoms within a median 2.5% for equal paths and 5% for equal times, though a tenth were over about 20% off, and the worst 73%. The finer settings moved the mean transverse magnetoresistance at 100 T nm by a median 0.3% of itself and up to 20%, where it's over 0.001%. HSE06's k-mesh is twice as coarse as the others', and neither it nor the phonons' meshes were tested.", "lab_check": "Our Hall coefficients missed their lab check, which was fixed beforehand for equal paths. In 15 nonmagnetic compounds at room temperature, two of them silicides and none an aluminide, the main method's differed from the measured ones by a median 59%, with one sign wrong, and 5 of 14 elements' signs were wrong too. For equal times the compounds' differed by 57%, with no sign wrong. With the phonons' own scattering they differed by 39%, with no sign wrong, in the 14 that gave a value. Most of the measurements are of films or were read off figures, and three doubtful ones were left out. Other studies of three of our worst misses, which we looked for only afterwards, differ from those used by up to tenfold and lie nearer to ours, so these figures may overstate our errors up to twofold.", "series": ["The Al–Zr system: Hall coefficients"], "doubts": ["Some of these results are doubtful; see the notes after them."], "with_the_phonons'_scattering": {"method": "The linearised Boltzmann equation was solved at 295 K, at each functional's own 0 K lattice and without spin–orbit coupling, with harmonic phonons and their couplings from density-functional perturbation theory. It leaves out thermal expansion, anharmonicity, defects and all other scattering. The mean free path is ρλ over the resistivity, averaged over three axes.", "by_method": {"r²SCAN": {"Hall_coefficient_1e-10_m3_C": {"field along a": 0.617, "field along c": 5.29, "mean": 2.17}, "resistivity_uohm_cm": {"along a": 67.8, "along c": 43.3, "mean": 57.1}, "mean_free_path_nm": 2.23, "Hall_mobility_cm2_V_s": 3.8, "cell_lengths_A": [4.901, 4.901, 5.932]}}, "the_resistivity's_lab_check": "This method missed its lab check. At room temperature the main method differed from the measured phonon-limited resistivities of 10 compounds by a factor of 1.6 on average (7 too low). Studies of one compound can differ by 70%. It differed from 16 less certain values, most of which include defects' resistance, by a factor of 1.9 on average (15 too low)."}, "Hall_coefficient_at_295_K_for_assumed_scattering_1e-10_m3_C": {"r²SCAN": {"equal_mean_free_paths": {"field along a": -0.057, "field along c": 3.55, "mean": 1.15}, "equal_relaxation_times": {"field along a": 0.087, "field along c": 4.16, "mean": 1.45}}, "PBEsol": {"equal_mean_free_paths": {"field along a": -0.408, "field along c": 3.42, "mean": 0.869}, "equal_relaxation_times": {"field along a": -0.358, "field along c": 4.53, "mean": 1.27}}, "LAK": {"equal_mean_free_paths": {"field along a": 0.271, "field along c": 3.85, "mean": 1.46}, "equal_relaxation_times": {"field along a": 0.629, "field along c": 4.03, "mean": 1.76}}, "HSE06": {"equal_mean_free_paths": {"field along a": 0.347, "field along c": 3.69, "mean": 1.46}, "equal_relaxation_times": {"field along a": 0.996, "field along c": 3.32, "mean": 1.77}}, "r²SCAN with spin–orbit coupling": {"equal_mean_free_paths": {"field along a": -0.157, "field along c": 3.62, "mean": 1.1}, "equal_relaxation_times": {"field along a": 0.066, "field along c": 4.16, "mean": 1.43}}}, "its_mean_for_equal_paths": {"sign": "All 5 methods with a value have it positive, though they share that assumption.", "range_across_methods_1e-10_m3_C": 0.591, "as_percent_of_their_mean_size": 49.0}, "from_that_mean": {"r²SCAN": {"sign": "as of holes", "Hall_density_1e22_per_cm3": 5.44, "Hall_density_per_atom": 1.12, "Hall_mobility_for_each_nm_of_path_cm2_V_s": 0.906}, "PBEsol": {"sign": "as of holes", "Hall_density_1e22_per_cm3": 7.18, "Hall_density_per_atom": 1.48, "Hall_mobility_for_each_nm_of_path_cm2_V_s": 0.701}, "LAK": {"sign": "as of holes", "Hall_density_1e22_per_cm3": 4.27, "Hall_density_per_atom": 0.878, "Hall_mobility_for_each_nm_of_path_cm2_V_s": 1.13}, "HSE06": {"sign": "as of holes", "Hall_density_1e22_per_cm3": 4.27, "Hall_density_per_atom": 0.878, "Hall_mobility_for_each_nm_of_path_cm2_V_s": 1.1}, "r²SCAN with spin–orbit coupling": {"sign": "as of holes", "Hall_density_1e22_per_cm3": 5.66, "Hall_density_per_atom": 1.16, "Hall_mobility_for_each_nm_of_path_cm2_V_s": 0.867}}, "by_band_in_r²SCAN_for_equal_paths": {"about": "The bands near the Fermi level, upwards in energy, but for those with next to no part. Two that a screw axis sticks together on a face of the zone count as one.", "bands": [{"percent_of_the_conductivity": 12.6, "part_of_the_mean_Hall_coefficient_1e-10_m3_C": 1.67}, {"percent_of_the_conductivity": 87.4, "part_of_the_mean_Hall_coefficient_1e-10_m3_C": -0.519}]}, "magnetoresistance": {"about": "The rise of the resistivity in a field, in % and to no finer than 0.001, for equal paths. It depends only on the field times the path. A mean is over fields and currents along x, y and z. These values have no lab check.", "transverse_mean": {"r²SCAN": {"100 T nm": 0.94, "1000 T nm": 32.0}, "PBEsol": {"100 T nm": 0.93, "1000 T nm": 34.0}, "LAK": {"100 T nm": 0.85, "1000 T nm": 31.0}, "HSE06": {"100 T nm": 0.83, "1000 T nm": 30.0}, "r²SCAN with spin–orbit coupling": {"100 T nm": 1.0, "1000 T nm": 32.0}}, "longitudinal_mean": {"r²SCAN": {"100 T nm": 0.29, "1000 T nm": 8.6}, "PBEsol": {"100 T nm": 0.32, "1000 T nm": 9.1}, "LAK": {"100 T nm": 0.25, "1000 T nm": 8.2}, "HSE06": {"100 T nm": 0.23, "1000 T nm": 8.0}, "r²SCAN with spin–orbit coupling": {"100 T nm": 0.27, "1000 T nm": 8.3}}, "in_r²SCAN_at_100_T_nm": {"field along x": {"current along x": 0.41, "current along y": 0.81, "current along z": 0.93}, "field along y": {"current along x": 0.82, "current along y": 0.41, "current along z": 0.93}, "field along z": {"current along x": 1.1, "current along y": 1.1, "current along z": 0.069}}}, "Fermi_surface": {"r²SCAN": {"rho_lambda_1e-16_ohm_m2": {"along a": 15.4, "along c": 9.29, "mean": 12.7}, "mean_speed_1e5_m_s": 3.91, "ballistic_conductance_1e15_S_m2": {"(0001)": 0.705, "(10-10)": 0.515, "(11-20)": 0.518, "(10-11)": 0.6}}, "PBEsol": {"rho_lambda_1e-16_ohm_m2": {"along a": 14.7, "along c": 9.42, "mean": 12.4}, "mean_speed_1e5_m_s": 3.68, "ballistic_conductance_1e15_S_m2": {"(0001)": 0.702, "(10-10)": 0.532, "(11-20)": 0.54, "(10-11)": 0.612}}, "LAK": {"rho_lambda_1e-16_ohm_m2": {"along a": 16.1, "along c": 9.36, "mean": 13.0}, "mean_speed_1e5_m_s": 3.94, "ballistic_conductance_1e15_S_m2": {"(0001)": 0.696, "(10-10)": 0.497, "(11-20)": 0.498, "(10-11)": 0.585}}, "HSE06": {"rho_lambda_1e-16_ohm_m2": {"along a": 16.1, "along c": 9.79, "mean": 13.3}, "mean_speed_1e5_m_s": 4.49, "ballistic_conductance_1e15_S_m2": {"(0001)": 0.671, "(10-10)": 0.492, "(11-20)": 0.495, "(10-11)": 0.573}}, "r²SCAN with spin–orbit coupling": {"rho_lambda_1e-16_ohm_m2": {"along a": 15.4, "along c": 9.4, "mean": 12.7}, "mean_speed_1e5_m_s": 3.89, "ballistic_conductance_1e15_S_m2": {"(0001)": 0.697, "(10-10)": 0.514, "(11-20)": 0.517, "(10-11)": 0.597}}}, "at_0_K": {"Hall_coefficient_1e-10_m3_C": {"r²SCAN": {"equal_mean_free_paths": {"field along a": -0.122, "field along c": 3.61, "mean": 1.12}, "equal_relaxation_times": {"field along a": 0.045, "field along c": 4.12, "mean": 1.4}}}, "largest_change_of_a_component_with_finer_meshes_and_sheets_in_r²SCAN": {"equal_mean_free_paths": {"1e-10_m3_C": 0.003, "percent_of_the_largest_component": 0.1}, "equal_relaxation_times": {"1e-10_m3_C": 0.003, "percent_of_the_largest_component": 0.1}}}, "copper_calculated_likewise": {"Hall_coefficient_at_295_K_1e-10_m3_C": {"with_the_phonons'_scattering": {"r²SCAN": -0.399, "PBEsol": -0.389, "RPBE": -0.477}, "equal_mean_free_paths": {"r²SCAN": -0.357, "PBEsol": -0.358, "LAK": -0.35, "HSE06": -0.375}, "equal_relaxation_times": {"r²SCAN": -0.452, "PBEsol": -0.453, "LAK": -0.444, "HSE06": -0.472}}, "transverse_magnetoresistance_at_100_T_nm_percent": {"r²SCAN": 0.027, "PBEsol": 0.027, "LAK": 0.027, "HSE06": 0.028}}, "structure_in_r²SCAN": {"conventional_cell": {"lengths_A": [4.9012, 4.9012, 5.9321], "angles_deg": [90.0, 90.0, 120.0]}, "primitive_vectors_A": [[4.9012, 0.0, 0.0], [-2.4506, 4.2446, 0.0], [0.0, 0.0, 5.9321]], "fractional_sites": [["Zr", 0.0, 0.0, 0.0], ["Zr", 0.0, 0.0, 0.5], ["Zr", 0.3333, 0.6667, 0.25], ["Zr", 0.6667, 0.3333, 0.75], ["Al", 0.3333, 0.6667, 0.75], ["Al", 0.6667, 0.3333, 0.25]]}, "notes_on_the_results": {"doubts": ["In HSE06 the program warned of a possible lower state, with a gap or unpaired spins, though true metals can get that warning too. None was searched for.", "For a field along at least one axis, the Hall coefficient's sign depends on the scattering."]}, "run_times": ["r²SCAN relaxation of the crystal, with a search for lower electronic states, in our DFT code (6 atoms): 127 s on 32 vCPUs (Intel Xeon).", "r²SCAN Fermi sheets at 295 K, with their orbits in a magnetic field, in our DFT code (6 atoms): 117 s on 16 vCPUs (AMD EPYC).", "r²SCAN Fermi sheets at 0 K, with their orbits in a magnetic field, in our DFT code, 2 runs (6 atoms): 41 to 45 s each on 16 vCPUs (Intel Xeon).", "PBEsol Fermi sheets at 295 K, with their orbits in a magnetic field, in our DFT code (6 atoms): 62 s on 16 vCPUs (AMD EPYC 9R45).", "LAK Fermi sheets at 295 K, with their orbits in a magnetic field, in our DFT code (6 atoms): 88 s on 16 vCPUs (Intel Xeon).", "HSE06 Fermi sheets at 295 K, with their orbits in a magnetic field, in our DFT code (6 atoms): 76 s on 16 vCPUs (Intel Xeon).", "r²SCAN with spin–orbit coupling Fermi sheets at 295 K, with their orbits in a magnetic field, in our DFT code (6 atoms): 101 s on 16 vCPUs (AMD EPYC).", "r²SCAN phonons and their Hall coefficient, in our DFT code (6 atoms): 397 s on 32 vCPUs (AMD EPYC)."]}